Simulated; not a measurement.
{"formula": "SnSe", "space_group": "Pnma", "property": "the electronic and static permittivities, Born charges and optical vibrations at Γ", "method": {"name": "the dielectric response, starting from the crystal as relaxed in HSEsol", "program": "our DFT code", "as_run": ["Our DFT code calculated the response to a field and the vibrations at Γ by perturbation theory in HSEsol, for the relaxed crystal. The force constants come from a coarser k-mesh than usual, and are corrected by the change that r²SCAN shows between the two."], "in_general": "Perturbation theory gives the electronic permittivity and, except in most magnets, the Born charges. Where it can't take the ground state's functional, another stands in. Harmonic vibrations give the ions' part. Against measurements, r²SCAN's electronic permittivity was typically 5% off (HSE06's 2%), at worst 31% high or 66% low, and the top frequency 3%. Across 120 crystals, r²SCAN's static permittivity was typically 4% off below 20, and 21% above. Our DFT code gives the electrons' response and force constants. A repeat uses VASP. Our own scripts take slopes where runs give only forces or Berry phases, impose symmetry and sum rules, find the modes, and apply Gonze and Lee's formulas."}, "notes": ["Our DFT code calculated the response to a field and the vibrations at Γ by perturbation theory in HSEsol, for the relaxed crystal. The force constants come from a coarser k-mesh than usual, and are corrected by the change that r²SCAN shows between the two."], "caution": "Some of these results are doubtful; see the notes after them.", "values": {"electronic_permittivity": null, "static_permittivity": null, "refractive_index": null, "birefringence": null, "lowest_optical_vibration_at_Γ_in_cm⁻¹": null, "highest_vibration_at_Γ_without_the_longitudinal_shift_in_cm⁻¹": null, "highest_vibration_at_Γ_with_the_longitudinal_shift_in_cm⁻¹": null}, "structure": {"cell": {"a": 11.397, "b": 4.101, "c": 4.486}, "sites": [["Sn", "4c", 0.1173, 0.25, 0.1126], ["Se", "4c", 0.3545, 0.25, 0.0171]], "relaxed_in": "HSEsol", "starting_structure": "a calculated one from the Materials Project"}, "notes_on_the_results": {"notes": ["This tool's values are printed only as calculated, and are too unsure to count as results. The response to a field didn't converge with the k-points of our usual mesh, and a run on a finer one gave no result.", "Electronic permittivity ε∞, with the ions held: 13.26 along a, 16.36 along b and 13.82 along c, with a mean of 14.48. Well below the gap and above the vibrations, the mean gives a refractive index of 3.805, and the birefringence is 0.404. Light that passes straight through the layers has indices of 3.718 and 4.045, which differ by 0.327.", "Born charges in e, as means over directions: Sn +3.75 (principal values +3.26, +3.92 and +4.08), Se −3.75 (principal values −4.29, −4.08 and −2.89).", "Static permittivity, with the ions free and the cell held: 29.7 along a, 41.3 along b and 27.6 along c, with a mean of 32.9. For a field straight across the layers it is 29.7. Of the 18.4 that the ions add to the mean, 8.31 comes from the vibration at 115 cm⁻¹ (kinetic energy 60% Se and 40% Sn), 4.98 from that at 134 cm⁻¹ (61% Se and 39% Sn) and 3.16 from that at 143 cm⁻¹ (54% Se and 46% Sn). The lowest vibration that adds 0.1 or more is at 60 cm⁻¹ (74% Sn and 26% Se), and adds 0.28. The polar vibrations' mean frequency, weighted by what each adds and taken over inverse squares, is 117 cm⁻¹.", "Optical vibrations at Γ, without the longitudinal shift, run from 36 to 196 cm⁻¹, and number 21. The lowest one's kinetic energy is 72% Sn and 28% Se, and the highest one's 63% Se and 37% Sn. With the field that a long polar wave brings, the highest frequency in any direction is 200 cm⁻¹."], "on_the_method": {"caveats": ["This tool's values are printed only as calculated, and are too unsure to count as results."]}}, "run_times": {"this_calculation": ["Our DFT code, HSEsol DFPT Γ-point phonons with their ground state (8 atoms, 24 k-points): 4.2 min on 16 vCPUs (AMD EPYC).", "Our DFT code, r²SCAN DFPT Γ-point phonons with their ground state (8 atoms, 24 k-points): 3.2 min on 4 vCPUs (Intel Xeon).", "Our DFT code, r²SCAN DFPT Γ-point phonons with their ground state (8 atoms, 100 k-points): 70 s on 16 vCPUs (AMD EPYC).", "Our DFT code, HSEsol single point (8 atoms, 40 k-points): 47 s on 16 vCPUs (Intel Xeon).", "Our DFT code, HSEsol DFPT permittivity and Born charges with their ground state (8 atoms, 40 k-points): 16 min on 16 vCPUs (Intel Xeon).", "Our DFT code, r²SCAN DFPT permittivity and Born charges with their ground state (8 atoms, 40 k-points): 1.9 min on 4 vCPUs (AMD EPYC).", "Our DFT code, r²SCAN DFPT permittivity and Born charges with their ground state (8 atoms, 100 k-points, 1,008-point k-mesh for the field's response in a reduced basis, 2,880-point k-mesh for the sum of the electric susceptibility): 3.0 min on 16 vCPUs (Intel Xeon).", "Our DFT code, HSEsol DFPT permittivity and Born charges with their ground state, unfinished (8 atoms, 192 k-points): 10 h on 32 vCPUs (Intel Xeon).", "Together these used 327 vCPU-hours."]}}